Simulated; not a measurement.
{"formula": "CaPtSi", "space_group": "Pnma", "property": "surface energy and work function", "of": {"face": "(1 0 0)", "termination": "half a plane of Ca, with half a plane of Ca at 0.09 Å and Si at 1.29 Å beneath it as cut"}, "method": {"name": "r²SCAN on a slab", "program": "dft", "known_error": "In our r²SCAN tests, work functions were 0.2 eV too low on average and up to 0.7 (37 faces of 16 crystals), and five elements' mean surface energies within 21% of measurement; compounds' are untested."}, "notes": ["The surface stress is rough: in our test on one face of a metal, it went from 0.8 to 1.9 N/m with the mesh and the thickness.", "The cut isn't flat, but goes round some atoms.", "The cut breaks 19.2 Ca–Pt (2.97 to 3.26 Å), 19.2 Ca–Si (3.02 to 3.25 Å), 6.4 Ca–Ca (3.47 Å) and 6.4 Pt–Si (2.60 Å) bonds per nm², for the two new faces together.", "The slab is bare and stoichiometric. A learned potential (PET-OMat) chose its cut and starting positions, from which r²SCAN relaxed it. A reconstruction may have been missed, and no other thickness was tried.", "The values leave out spin–orbit coupling.", "The remaining notes are on the crystal's structure and ground state.", "A real form can lie above another if it is made at high pressure or temperature. DFT can also misrank two forms, as r²SCAN puts rutile above anatase, and hcp Co above bcc."], "values": {"surface_energy_J_per_m2": 1.2, "work_function_eV": 2.34, "tensile_surface_stress_averaged_over_directions_N_per_m": 2.1, "outer_atoms_move_out_from_slab_middle_A": {"Ca": -0.17}}, "structure": {"cell": {"a": 7.144, "b": 4.355, "c": 7.184}, "sites": [["Ca", "4c", 0.0061, 0.25, 0.1882], ["Pt", "4c", 0.3099, 0.25, 0.9027], ["Si", "4c", 0.1738, 0.25, 0.5821]], "relaxed_in": "r²SCAN", "starting_structure": "a calculated one from the Materials Project", "slab": {"atoms": 48, "thickness_A": 14.3, "surface_cell": {"a": 4.35, "b": 14.37, "gamma": 90.0}}}, "ground_state": {"method": "r²SCAN", "program": "dft", "energy_above_hull_meV_per_atom": 61, "magnetic_order": "none"}, "notes_on_the_results": {"notes": ["Another cut of this face gives 1.17 J/m².", "The remaining notes are on the crystal's structure and ground state.", "The crystal lies 61 meV per atom above another structure of this formula, one from the Materials Project in space group P2_13."]}, "run_times": {"this_property": ["The learned potential PET-OMat, first guess at the structure, which DFT may not use (12 atoms): 8 s on 4 vCPUs (Intel Xeon).", "The learned potential PET-OMat, screening and relaxations of candidate slabs, 3 runs (at most 112 atoms): from 45 s (1 face) to 3.6 min (14 faces) on 16 vCPUs (Intel Xeon), summing to 5.1 min.", "r²SCAN relaxation in a fixed cell, 5 runs (cell with vacuum): from 29 s (24 atoms, 54 k-points, 6 steps) to 61 s (48 atoms, 27 k-points, 5 steps) on 16 vCPUs, summing to 3.7 min.", "r²SCAN single point, 9 runs: from 11 s (12 atoms, 1,040 k-points) to 61 s (24 atoms, 104 k-points, cell with vacuum) on 16 vCPUs, summing to 5.7 min.", "Together these used 3.9 vCPU-hours.", "These runs were for 5 cuts of its faces together."]}}